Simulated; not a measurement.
{"formula": "Cs2UW3O12", "space_group": "P2/m", "property": "Bader charges", "method": {"name": "r²SCAN+U (U = 1 eV on uranium and 3 eV on W), with Bader's analysis of the density", "program": "our DFT code", "known_error": "In our tests on over 100 crystals, our DFT code's and VASP's mean charges of an element differed by 0.01 e in the median, and by about 0.3 e at most, in perchlorates, where our DFT code's match a calculation with all the electrons."}, "notes": ["Sites are numbered by element in the order of the structure's list, and are given only where an element's atoms differ by 0.05 e or more.", "A Bader charge is not an oxidation state: in a salt it's usually smaller, and in an alloy it also counts how the atoms share the space.", "Our own script averages the atoms' charges, and gives any maximum of the density on a bond between two like atoms of a non-metal or metalloid to those atoms.", "Electrons between the atoms, as in an electride, count as an atom's unless the density has a maximum there.", "The values leave out spin–orbit coupling.", "The remaining notes are on the crystal's structure and ground state.", "The ground state's moments on uranium are the spins alone, without the orbital moments that spin–orbit coupling brings. The real moments on uranium, and their order, may be quite different, or they may vanish.", "An order of f orbitals can distort a crystal far more here than it really does.", "The magnetic orders were compared without spin–orbit coupling, which is strong on W, and can change which is lowest.", "r²SCAN+U can choose the wrong magnetic order, or give one to a crystal that really has none."], "caution": "The crystal's structure or ground state is in some doubt; see the notes after the results.", "values": {"mean_charges_e": {"Cs": 0.92, "U": 2.86, "W": 3.17, "O": -1.18}, "charges_of_unlike_sites_e": {"U1": 2.84, "U2": 2.89, "W1": 2.92, "W2": 3.25, "W3": 3.21}, "mean_basin_volumes_Å3": {"Cs": 37.7, "U": 15.6, "W": 8.8, "O": 14.8}}, "structure": {"cell": {"a": 7.586, "b": 7.351, "c": 10.604, "beta": 92.15}, "sites": [["Cs", "2m", 0.2342, 0, 0.3849], ["Cs", "2n", 0.2597, 0.5, 0.1226], ["U", "1a", 0, 0, 0], ["U", "1h", 0.5, 0.5, 0.5], ["W", "1d", 0.5, 0, 0], ["W", "1f", 0, 0.5, 0.5], ["W", "4o", 0.25, 0.2484, 0.751], ["O", "2m", 0.2292, 0, 0.6928], ["O", "2m", 0.2733, 0, 0.0701], ["O", "2n", 0.2294, 0.5, 0.4296], ["O", "2n", 0.256, 0.5, 0.7984], ["O", "4o", 0.0624, 0.2066, 0.8629], ["O", "4o", 0.0761, 0.3167, 0.6174], ["O", "4o", 0.418, 0.1878, 0.8753], ["O", "4o", 0.4307, 0.294, 0.6323]], "relaxed_in": "r²SCAN+U (U = 1 eV on uranium and 3 eV on W)", "starting_structure": "a calculated one from the Alexandria database"}, "ground_state": {"method": "r²SCAN+U", "program": "our DFT code", "energy_above_hull_meV_per_atom": 19, "magnetic_order": "ferrimagnetic"}, "notes_on_the_results": {"notes": ["The remaining notes are on the crystal's structure and ground state.", "The crystal's relaxation began in space group R-3m with 18 atoms in the primitive cell, and didn't keep that symmetry.", "Against the structure on which the magnetic orders were first compared, the lowest one's relaxation shifts atoms by up to 0.08 Å.", "The ground state's Fermi level lies about 0.4 eV above a gap of about 0.5 eV, with 1 electron between them for every 36 atoms.", "The crystal comes out as a metal with its U, which suits insulators: a U favours moments, and an order of charges or orbitals that would open a gap can be missed."]}, "run_times": {"this_property": ["Our DFT code, r²SCAN+U single point with Bader charges (36 atoms, 216 k-points, spin-polarised): 3.5 min on 16 vCPUs (AMD EPYC)."]}}